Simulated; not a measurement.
{"formula": "BaSrIrCu", "space_group": "R3m", "property": "plasma frequency and Fermi velocity", "method": {"name": "r²SCAN+rVV10", "program": "The DFT code and BoltzTraP2 26.3.1", "known_error": "In our tests on 28 metals, its plasma frequencies missed the measured ones by 13% in the median and were mostly too high, most of all in the magnets Fe and FeSn, at 1.7 and 2.6 times the measured."}, "notes": ["BoltzTraP2 interpolated the bands from 438 irreducible k-points. The sums over the Fermi surface are at 300 K, without spin–orbit coupling. The plasma frequency is Drude's, unscreened. All electrons are taken to have one mean free path λ, which isn't calculated. Correlations that make electrons heavier are left out."], "values": {"plasma_frequency_eV": 2.14, "rms_fermi_velocity_1e5_m_per_s": 4.01, "resistivity_times_mean_free_path_1e-16_ohm_m2": 47.1, "lowest_plasma_frequency_eV": 1.9, "highest_plasma_frequency_eV": 2.57, "resistivity_times_mean_free_path_along_best_axis_1e-16_ohm_m2": 35.7, "resistivity_times_mean_free_path_along_worst_axis_1e-16_ohm_m2": 56.2}, "structure": {"cell": {"a": 4.301, "c": 24.176}, "sites": [["Ba", "3a", 0, 0, 0], ["Sr", "3a", 0, 0, 0.1642], ["Ir", "3a", 0, 0, 0.7509], ["Cu", "3a", 0, 0, 0.4196]], "relaxed_in": "r²SCAN+rVV10", "starting_structure": "a calculated one from the Alexandria database"}, "ground_state": {"method": "r²SCAN+rVV10", "program": "dft", "energy_above_hull_meV_per_atom": 27, "magnetic_order": "none"}, "notes_on_the_results": {"notes": ["The plasma frequency is 1.90 eV in the ab plane and 2.57 along c, with a root mean square of 2.14. On their own k-mesh, these sums have 0.35 states per eV and atom at the Fermi level.", "The resistivity times λ is 56.2 × 10⁻¹⁶ Ω m² in the ab plane and 35.7 along c, with a harmonic mean of 47.1."]}, "run_times": {"this_property": ["r²SCAN+rVV10 single point with band energies, 2 runs (4 atoms, 392 k-points): 10 s (bands at 66 k-points) and 23 s (bands at 169 k-points) on 4 vCPUs (AMD EPYC).", "r²SCAN+rVV10 single point with band energies, 3 runs (4 atoms, 392 k-points): from 9 s (bands at 438 k-points) to 16 s (bands at 320 k-points) on 16 vCPUs (AMD EPYC), summing to 39 s.", "BoltzTraP2, band interpolation and Boltzmann transport, 3 runs (4 atoms, 3 bands): from 2 s (66 irreducible k-points) to 3 s (438 irreducible k-points) on 4 vCPUs (AMD EPYC), summing to 8 s.", "Together these used 13 vCPU-minutes."]}}